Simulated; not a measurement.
{"defect": "La in place of Hf", "place": "2.8 Å from the electrode's outer plane at interface 1", "stack": "orthorhombic Hf₀.₅Zr₀.₅O₂ between TiN(111) electrodes with 5.6 more O per nm²", "series": ["La in place of the oxide's cation, in a stack of orthorhombic Hf₀.₅Zr₀.₅O₂ between TiN(111) electrodes with 5.6 more O per nm², by its depth", "Impurities in place of the oxide's cation at interface 1, in a stack of orthorhombic Hf₀.₅Zr₀.₅O₂ between TiN(111) electrodes with 5.6 more O per nm², by the element", "La in place of the oxide's cation at the interface, for orthorhombic Hf₀.₅Zr₀.₅O₂ between electrodes, by the electrode"], "model": "The clean cell has 374 atoms and an area of 160 Å², with sides of 15.2 and 10.5 Å. It repeats the electrode and the oxide with no vacuum, so it's a shorted capacitor with two interfaces, whose outer planes of metal are 18.1 Å apart. The electrode is 7 atomic planes of rock-salt TiN(111), ending in Ti. It's strained by +1.6% and +1.3% in the plane, to fit the oxide, which has r²SCAN's lattice. The oxide has 9 O atoms beyond its formula for each interface. Its interior is polarised across the layers, from interface 2 towards interface 1, and its planes of Hf and Zr alternate. From interface 1 to 2, its planes of 12 cations have 20, 24, 25, 24, 24, 24 and 21 O atoms before, between and after them. The oxide's first layer at interface 1 is polarised the other way, which makes a head-to-head wall about 5 Å in, with an extra O atom. The learned potential PET-MAD annealed its faces from 2200 K, with springs that kept the electrode whole and the layers from mixing. r²SCAN took the lowest of 3 such stacks, tried 14 local disturbances on it (none of the last round lowered it by over 0.06 eV), and relaxed its atoms and period. It is one model, and a real interface has many structures. The Zr atoms at the head-to-head wall can trap electrons, which then count in the charge state of a defect beside them.", "method": "Plane-wave PAW DFT, with waves that fade out about a cutoff of 510 eV and end at 561, a shifted 2×2×1 k-mesh and 0.2 eV of Gaussian smearing, extrapolated to none. The meta-GGA r²SCAN relaxed all the atoms. The screened hybrid HSE06, the meta-GGA LAK and the GGA PBEsol are single points on its structures. Each functional's last run had a search for lower electronic states, and a free spin unless a note says otherwise. A hybrid gives the oxide the widest gap of these, and is the least suited to the metal. The learned potential PET-MAD relaxed 12 starts at this site. r²SCAN relaxed 2 of the resulting forms. Before r²SCAN's lowest form was chosen, another learned potential relaxed 64 distortions of the best so far, and r²SCAN relaxed 2 of the new forms that it gave. The lattice is the clean stack's. Every formation energy includes r²SCAN's step to a 4×4×1 mesh, which is +0.00 eV. The oxide's band edges are its bulk's in the same functional, lined up by the potential at its inner atoms. The cell is neutral, so any charge on the defect comes from the electrodes, whose Fermi level sets it. Every value is for this cell's 6.3 × 10¹³ defects per cm², with no correction to a lone defect. Inside the oxide that density favours smaller charges, lowers a positive defect's levels and raises a negative one's. No value has vibrations or temperature.", "known_errors": "Against 10 measured barriers for electrons, in stacks with stoichiometric interfaces, HSE06 was 1.34 eV off on average (42% of their size), mostly too low. That failed our check, as it did no better between like cases than predicting no change. Against 8 measured barriers for electrons, in stacks with oxidised interfaces, HSE06 was 0.80 eV off on average (25% of their size), mostly too low. That failed our check, as it did no better between like cases than predicting no change. A defect's shift of the barrier had the measured sign in 9 of 9 cases in HSE06, as a median over sites, though 7 of those medians were under 0.1 eV. No formation energy or size of a shift was checked. Where this model's barriers differ from a real gate's, a defect inside the oxide can take another charge there, and its energy differs by about its charge times that. In r²SCAN, doubling the cell's area (at one k-point) lowered the formation energies of charged defects inside the oxide by 0.07 to 0.21 eV in HfO₂ (four cases, averaging 3.5% of their mean size) and by 0.4 to 0.5 eV in SiO₂ (three, 23%). It moved two in amorphous Al₂O₃ by −0.1 and +0.7 eV, the second of which had rebuilt the small cell's glass, and two at an interface by up to 0.06 eV. A harder search, from other random starts, agreed within 0.02 eV in 22 of 23 sampled cases, and lowered one O vacancy in a glass by 1.4 eV (23%). Both used only PET-MAD. Further starts from another learned potential lowered 5 of 50 cases by over 0.1 eV, by a median of 0.4 eV (19%) and up to 4.8, and the method says whether this case had those. No search annealed, so a lower form can still be missed, above all in a glass.", "notes": ["In LAK, r²SCAN and PBEsol the oxide's inner atoms hold a little charge at the Fermi level, in the tails of the electrode's states or in states of their own.", "The clean oxide has filled states of its own in its gap, 1.1 eV under the Fermi level in r²SCAN.", "With a free spin HSE06 makes a false magnet of this electrode (0.19 μB on its average atom), so its values here have no spin."], "conventions": "A formation energy exchanges atoms with double hcp La and hcp Hf. A solid element has its r²SCAN structure and no spin, and a hybrid's energy for a metal is a doubtful zero. Edges and peaks count from the Fermi level, and the near atoms' places from the defect, with z rising through the oxide from interface 1 to 2. The barrier runs from the Fermi level to the oxide's conduction edge. The bands' shift fades towards a far electrode because the two are shorted. The barrier's shift follows that of the bands back to the nearer interface, and a positive one raises the electrode's effective work function. A peak is one in the density of Kohn–Sham states on the oxide's atoms near the defect, between −5 and +2.8 eV, and isn't a charge transition level. An orbital of both spins that lay wholly on those atoms would count as two states.", "the_site_in_the_clean_stack_in_r²SCAN": [{"atom": "Hf163", "bonds_angstrom": ["O 2.05", "O 2.07", "O 2.10", "O 2.13", "O 2.16", "O 2.34", "O 2.82"], "bader_charge": 2.53}], "formation_energy_eV": {"HSE06": -0.76, "LAK": -0.42, "r²SCAN": -0.64, "PBEsol": -0.78}, "electron_barrier_of_the_clean_interface_eV": {"HSE06": 0.32, "LAK": 0.12, "r²SCAN": 0.15, "PBEsol": 0.09}, "shift_of_that_barrier_eV": {"HSE06": 0.14, "LAK": 0.1, "r²SCAN": 0.1, "PBEsol": 0.08}, "agreement_of_the_functionals": {"formation_energy": "the same sign in all, with a spread of 0.36 eV, or 55% of its mean size", "shift_of_the_barrier": "the same sign in all, with a spread of 0.06 eV, or 57% of its mean size"}, "relaxed_structure": {"r²SCAN": {"bonds_angstrom": {"La375": {"O365": 2.23, "O165": 2.34, "O167": 2.38, "O186": 2.39, "O185": 2.45, "O150": 2.49, "O362": 2.7}}, "largest_move_of_a_host_atom_angstrom": {"within 5 Å": 0.27, "beyond": 0.13}, "near_atoms_angstrom": {"La375": [0.0, 0.0, 0.0], "O365": [0.14, -1.33, -1.79], "O165": [1.53, 1.35, 1.15], "O167": [1.56, -1.56, 0.91], "O186": [-1.39, -1.61, 1.09], "O185": [-1.21, 1.44, 1.57], "O150": [-1.4, 1.41, -1.51], "O362": [1.68, 1.48, -1.52], "Ti136": [0.13, 0.55, -2.92], "Zr198": [-2.14, -0.3, 2.58], "Hf162": [-2.56, 2.22, 0.03], "Zr190": [2.47, -0.12, 2.33], "Zr197": [0.24, -2.56, 2.25], "O172": [-3.3, 0.5, 0.95], "Zr199": [0.28, 2.68, 2.29], "O360": [-2.99, -1.42, -1.39], "Hf154": [2.87, 2.4, -0.06]}}}, "other_minima_without_the_electronic_search": {"r²SCAN": [{"eV_higher": 0.61, "bonded_to": "seven O and one Ti"}, {"eV_higher": 1.13, "bonded_to": "seven O"}]}, "electrons": {"HSE06": {"oxide_edges_nearest_the_defect_in_the_clean_stack_eV": {"valence": -5.2, "conduction": 0.36}, "those_edges_as_the_layer_of_defects_shifts_them_eV": {"valence": -5.12, "conduction": 0.45}, "peaks_that_it_adds_in_that_gap": "none found", "bader_electrons_gained_by_the_electrode": -0.42, "bader_charges": {"La375": 2.04, "O365": -1.39, "O165": -1.37, "O167": -1.4, "O186": -1.4, "O185": -1.39, "O150": -1.46}, "their_changes_from_the_clean_stack": {"O365": 0.02, "O165": 0.02, "O167": 0.02, "O186": 0.01, "O185": 0.02, "O150": 0.01}, "shift_of_the_oxide's_bands_eV_by_distance_from_that_interface": {"4 Å": 0.09, "7 Å": 0.1, "9 Å": 0.08, "12 Å": 0.06, "15 Å": 0.03}}, "LAK": {"oxide_edges_nearest_the_defect_in_the_clean_stack_eV": {"valence": -4.42, "conduction": 0.15}, "those_edges_as_the_layer_of_defects_shifts_them_eV": {"valence": -4.35, "conduction": 0.23}, "peaks_that_it_adds_in_that_gap": "none found", "bader_electrons_gained_by_the_electrode": -0.4, "bader_charges": {"La375": 2.03, "O365": -1.39, "O165": -1.36, "O167": -1.39, "O186": -1.39, "O185": -1.38, "O150": -1.46}, "their_changes_from_the_clean_stack": {"O365": 0.02, "O165": 0.02, "O167": 0.02, "O186": 0.02, "O185": 0.02, "O150": 0.01}, "spin_on_the_near_atoms_muB": 0.0, "shift_of_the_oxide's_bands_eV_by_distance_from_that_interface": {"4 Å": 0.07, "7 Å": 0.08, "9 Å": 0.06, "12 Å": 0.05, "15 Å": 0.03}}, "r²SCAN": {"oxide_edges_nearest_the_defect_in_the_clean_stack_eV": {"valence": -4.27, "conduction": 0.18}, "those_edges_as_the_layer_of_defects_shifts_them_eV": {"valence": -4.2, "conduction": 0.25}, "peaks_that_it_adds_in_that_gap": "none found", "bader_electrons_gained_by_the_electrode": -0.37, "bader_charges": {"La375": 2.0, "O365": -1.36, "O165": -1.34, "O167": -1.37, "O186": -1.38, "O185": -1.36, "O150": -1.44}, "their_changes_from_the_clean_stack": {"O365": 0.02, "O165": 0.02, "O167": 0.03, "O186": 0.02, "O185": 0.02, "O150": 0.01}, "spin_on_the_near_atoms_muB": 0.0, "shift_of_the_oxide's_bands_eV_by_distance_from_that_interface": {"4 Å": 0.07, "7 Å": 0.07, "9 Å": 0.06, "12 Å": 0.05, "15 Å": 0.03}}, "PBEsol": {"oxide_edges_nearest_the_defect_in_the_clean_stack_eV": {"valence": -3.75, "conduction": 0.13}, "those_edges_as_the_layer_of_defects_shifts_them_eV": {"valence": -3.7, "conduction": 0.18}, "peaks_that_it_adds_in_that_gap": "none found", "bader_electrons_gained_by_the_electrode": -0.35, "bader_charges": {"La375": 1.92, "O365": -1.3, "O165": -1.29, "O167": -1.32, "O186": -1.32, "O185": -1.31, "O150": -1.38}, "their_changes_from_the_clean_stack": {"O365": 0.02, "O165": 0.02, "O167": 0.02, "O186": 0.02, "O185": 0.02, "O150": 0.01}, "spin_on_the_near_atoms_muB": 0.0, "shift_of_the_oxide's_bands_eV_by_distance_from_that_interface": {"4 Å": 0.05, "7 Å": 0.06, "9 Å": 0.05, "12 Å": 0.04, "15 Å": 0.02}}}, "run_times": ["search of the defect's forms with the learned potential PET-MAD (374 atoms): 396 s on 16 vCPUs (AMD EPYC).", "relaxation with r²SCAN, 5 runs (374 atoms): 123 to 854 s each on 32 vCPUs (AMD EPYC, Intel Xeon).", "single point with r²SCAN, 4 runs (374 atoms): 583 to 1,293 s each on 32 vCPUs (AMD EPYC, Intel Xeon).", "relaxations with a learned potential, and not DFT (374 atoms): 16 s on one shared H100.", "single point with HSE06, 3 runs (374 atoms): 130 to 2,319 s each on one H200.", "single point with LAK, 2 runs (374 atoms): 1,137 to 2,367 s each on 32 vCPUs (AMD EPYC, Intel Xeon).", "single point with PBEsol, 2 runs (374 atoms): 508 to 1,279 s each on 32 vCPUs (AMD EPYC, Intel Xeon)."]}